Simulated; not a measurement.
{"material": "Ni₃Sb on AlGaAs₂(110)", "family": "metallic compounds on III–V and II–VI semiconductors", "design": {"semiconductor": "AlGaAs2", "face": "(110)", "contact": "Ni3Sb"}, "name": "Ni₃Sb on AlGaAs₂(110)", "semiconductor": "AlGaAs2", "semiconductor_face": "(110)", "contact": "Ni3Sb", "contact_structure": "relaxed from COD 1537947", "contact_space_group": "Pmmn", "spin": "none, so any magnetic order is left out", "terminating_element": null, "segregated_element": null, "method": "Periodic cells of alternating semiconductor and contact, each with two interfaces and its own orientation of the contact, which takes the strain. The learned potential PET-MAD chose each cell's endings and arrangement. Our DFT code then relaxed all but the semiconductor's middle in r²SCAN (PAW, 480 eV). A barrier joins r²SCAN's Fermi level to the bulk's HSE06 band edges through the electrostatic potential in that middle, with spin–orbit coupling in the valence edge. It and the interface energy are means of the cell's two interfaces. The interface energy is against the bulk semiconductor and the strained contact, whose strain energy is the learned potential's, at the chemical potentials given, which are in the middle of any range that is left free, and against the pure element for any added atoms. That with no reservoir has each cell at the potentials that favour it least, of those that the two crystals allow with the difference between the two mixed elements held as given. A relaxation has settled once its forces are under 0.12 eV/Å and the next step promises under 0.03 eV, or once they are under 0.35 eV/Å and two steps have gained under 0.03 eV.", "check_against_measurements": {"summary": "This method failed its comparison with measurements on such contacts. Against 47 published barriers of cleanly laid contacts on III–V crystals, nearly all pure metals and two on an antimony-covered face, it was 0.30 eV off (root mean square), and 0.19 eV too low on average. The difference between two contacts on one crystal was 0.22 eV off, which is worse than the 0.17 eV of predicting none, though the difference between two semiconductors under one metal did beat that. These compounds, the ordered alloys and interface energies are unchecked. So these values are this method's, and aren't known to be a real contact's.", "properties": {}}, "notes": ["arsenic's chemical potential is against its layers as r²SCAN relaxed them, which lie much further apart than in grey arsenic", "every interface is clean and at 0 K; the search lets the outer 3 to 4 Å of each crystal mix, which for a reactive metal can take up most or all of the contact, as that may be only 11 Å thick", "the search is short and can miss the lowest arrangement, and the barriers have no image lowering or band bending", "the k-mesh is shifted to leave out the zone's centre, so states at a band's very edge aren't sampled; a negative barrier means that the Fermi level lies in the band, and its size is rough", "VASP supplied the band edges' small steps from the k-mesh to the true extrema, and the spin–orbit shift", "the two mixed elements' chemical potentials differ as the energies of formation of AlAs and GaAs do, or as nearly as the contact allows", "AlGaAs₂ is an ordered crystal, which stands for the alloy with equal parts", "a parent compound's calculated gap is 0.2 to 0.4 eV too narrow, so this crystal's is probably narrower than the real alloy's"], "electron_barrier_eV": 0.86, "hole_barrier_eV": 0.87, "hse06_band_gap_eV": 1.74, "interface_energy_J_per_m2": 0.89, "interface_energy_with_no_reservoir_J_per_m2": 0.98, "values_are": "means over the cells", "cells_without_a_result": 0, "barrier_standard_error_eV": 0.07, "barrier_standard_error_is": "from the 0.14 eV by which such a contact's cells usually scatter", "chemical_potentials_against_the_elements_eV": {"Al": -0.79, "Ga": -0.45, "As": -0.45, "Ni": -0.07, "Sb": -0.2}, "cells": [{"contact_face": "(111)", "contact_strains_percent": [1.8, -1.2], "area_angstrom2": 113.8, "formula": "Al36As70Ga35Ni91Sb33", "electron_barrier_eV": 0.85, "hole_barrier_eV": 0.89, "interface_energy_J_per_m2": 0.86, "k_mesh": [4, 2, 1], "largest_force_eV_per_angstrom": 0.04, "relaxation_settled": true, "thickest_mixed_layer_angstrom": 1.0, "contact_atoms": 124, "contact_atoms_over_3.6_angstrom_from_the_semiconductors": 85, "structure_from_the_learned_potential": {"lattice_angstrom": [[-4.015, 5.667, 0.0], [-12.044, -11.333, 0.0], [-1.354, 2.005, 42.569]], "species": ["Ni", "Ni", "Ni", "Sb", "Sb", "Sb", "Ni", "Ni", "Ni", "Ni", "Ni", "Ni", "Ni", "Ni", "Ni", "Ni", "Ni", "Sb", "Sb", "Sb", "Ni", "Ni", "Ni", "Ni", "Ni", "Sb", "Sb", "Sb", "As", "As", "As", "Ga", "Ga", "As", "Ga", "As", "Ga", "Ga", "Al", "Al", "Al", "As", "As", "As", "Al", "Al", "As", "As", "As", "As", "As", "As", "As", "Ga", "Ga", "Ga", "Ga", "Ga", "Al", "Al", "Al", "Al", "Al", "As", "As", "As", "As", "As", "Ga", "As", "Ga", "As", "Ga", "As", "Ga", "As", "Ga", "As", "Al", "Al", "Al", "Al", "Al", "As", "As", "As", "As", "As", "Ga", "As", "Ga", "As", "Ga", "As", "Ga", "As", "Ga", "As", "Al", "Al", "Al", "Al", "Al", "As", "As", "As", "As", "As", "Ga", "As", "Ga", "As", "Ga", "As", "Ga", "As", "Ga", "As", "Al", "Al", "Al", "Al", "Al", "As", "As", "As", "As", "As", "Ga", "As", "Ga", "As", "Ga", "As", "Ga", "As", "Ga", "As", "As", "As", "As", "As", "As", "Al", "Al", "Al", "Al", "Al", "Ga", "Ga", "As", "Ga", "Ga", "Ga", "As", "As", "As", "As", "Al", "As", "As", "Al", "As", "As", "As", "Ni", "Al", "Al", "Al", "Al", "Ni", "Ni", "Ni", "Ni", "Sb", "Sb", "Sb", "Ni", "Ni", "Ni", "Ni", "Ni", "Ni", "Ni", "Ni", "Ni", "Ni", "Sb", "Sb", "Sb", "Ni", "Ni", "Ni", "Ni", "Ni", "Ni", "Sb", "Sb", "Sb", "Ni", "Ni", "Ni", "Ni", "Ni", "Ni", "Ni", "Ni", "Ni", "Ni", "Ni", "Ni", "Sb", "Sb", "Sb", "Ni", "Ni", "Ni", "Ni", "Ni", "Ni", "Sb", "Sb", "Sb", "Ni", "Ni", "Ni", "Ni", "Ni", "Ni", "Ni", "Ni", "Ni", "Ni", "Ni", "Ni", "Sb", "Sb", "Sb", "Ni", "Ni", "Ni", "Ni", "Ni", "Ni", "Sb", "Sb", "Sb", "Ni", "Ni", "Ni", "Ni", "Ni", "Ni", "Ni", "Ni", "Ni", "Ni", "Ni", "Ni", "Sb", "Sb", "Sb", "Ni", "Ni", "Ni"], "cartesian_positions_angstrom": [[-4.277, 0.336, -18.586], [-7.0, -5.248, -18.426], [-13.724, -5.227, -18.456], [-1.988, 1.379, -18.338], [-11.361, -4.247, -18.163], [-8.722, 1.426, -18.062], [-12.735, -7.455, -17.947], [-10.019, -1.818, -17.888], [-3.342, -1.923, -17.888], [-7.556, -0.835, -17.749], [-5.005, 4.782, -17.759], [-10.324, -6.534, -17.602], [-6.29, 1.393, -17.445], [-11.708, -9.87, -17.315], [-8.928, -4.193, -17.21], [-4.008, 2.406, -17.052], [-6.55, -3.08, -16.586], [-5.296, -0.808, -16.571], [-14.881, -6.559, -16.499], [-8.055, -6.559, -16.447], [-13.474, -3.127, -16.463], [-12.511, -5.364, -16.158], [-2.919, 0.053, -16.136], [-1.69, 2.516, -16.136], [-10.836, -3.168, -15.911], [-8.644, -1.913, -15.78], [-5.977, 3.306, -15.808], [-11.564, -7.69, -15.7], [-6.09, -4.0, -14.361], [-13.781, -4.167, -14.288], [-1.933, 1.352, -14.226], [-15.85, -5.574, -14.061], [-4.126, 0.066, -14.039], [-10.074, -4.175, -13.969], [-7.998, -5.456, -13.968], [-6.206, 1.403, -13.882], [-8.301, 0.064, -13.902], [-11.898, -5.718, -13.784], [-6.061, -2.801, -12.172], [-9.903, -8.525, -12.137], [-2.029, 2.725, -12.114], [-3.977, 4.208, -12.132], [-8.0, -7.008, -12.064], [-4.059, -1.392, -12.068], [-6.061, 2.886, -11.969], [-10.055, -2.794, -11.96], [-12.017, -7.261, -11.956], [-8.065, -1.385, -11.948], [-14.0, -4.282, -10.115], [-6.036, -4.188, -10.102], [-1.996, 1.37, -10.074], [-10.063, -4.263, -10.008], [-6.023, 1.462, -9.988], [-3.974, 5.632, -10.086], [-4.041, 0.005, -10.029], [-8.027, -5.633, -10.022], [-12.029, -5.742, -9.992], [-8.045, 0.057, -9.973], [-10.017, -8.536, -8.064], [-2.004, 2.801, -8.052], [-6.034, -2.829, -8.044], [-10.049, -2.832, -8.018], [-6.015, 2.863, -7.996], [-3.992, 4.246, -8.049], [-8.033, -7.086, -8.038], [-4.024, -1.421, -8.032], [-8.043, -1.418, -8.018], [-12.034, -7.14, -8.0], [-12.044, -5.667, -6.022], [-2.007, 1.422, -6.022], [-8.029, -5.667, -6.022], [-14.051, -4.245, -6.022], [-8.029, 0.0, -6.022], [-10.037, -4.245, -6.022], [-4.015, 0.0, -6.022], [-6.022, -4.245, -6.022], [0.0, 0.0, -6.022], [-6.022, 1.422, -6.022], [-2.007, 2.833, -4.015], [-10.037, -8.5, -4.015], [-10.037, -2.833, -4.015], [-6.022, -2.833, -4.015], [-6.022, 2.833, -4.015], [-12.044, -7.089, -4.015], [-8.029, -7.089, -4.015], [-8.029, -1.422, -4.015], [-4.015, -1.422, -4.015], [-4.015, 4.245, -4.015], [-12.044, -5.667, -2.007], [-2.007, 1.422, -2.007], [-8.029, -5.667, -2.007], [-14.051, -4.245, -2.007], [-8.029, 0.0, -2.007], [-10.037, -4.245, -2.007], [-4.015, 0.0, -2.007], [-6.022, -4.245, -2.007], [0.0, 0.0, -2.007], [-6.022, 1.422, -2.007], [-2.007, 2.833, 0.0], [-10.037, -8.5, 0.0], [-10.037, -2.833, 0.0], [-6.022, -2.833, 0.0], [-6.022, 2.833, 0.0], [-12.044, -7.089, 0.0], [-8.029, -7.089, 0.0], [-8.029, -1.422, 0.0], [-4.015, -1.422, 0.0], [-4.015, 4.245, 0.0], [-12.044, -5.667, 2.007], [-2.007, 1.422, 2.007], [-8.029, -5.667, 2.007], [-14.051, -4.245, 2.007], [-8.029, 0.0, 2.007], [-10.037, -4.245, 2.007], [-4.015, 0.0, 2.007], [-6.022, -4.245, 2.007], [0.0, 0.0, 2.007], [-6.022, 1.422, 2.007], [-2.007, 2.833, 4.015], [-10.037, -8.5, 4.015], [-10.037, -2.833, 4.015], [-6.022, -2.833, 4.015], [-6.022, 2.833, 4.015], [-12.044, -7.089, 4.015], [-8.029, -7.089, 4.015], [-8.029, -1.422, 4.015], [-4.015, -1.422, 4.015], [-4.015, 4.245, 4.015], [-12.044, -5.667, 6.022], [-2.007, 1.422, 6.022], [-8.029, -5.667, 6.022], [-14.051, -4.245, 6.022], [-8.029, 0.0, 6.022], [-10.037, -4.245, 6.022], [-4.015, 0.0, 6.022], [-6.022, -4.245, 6.022], [0.0, 0.0, 6.022], [-6.022, 1.422, 6.022], [-8.063, -1.411, 7.988], [-8.051, -7.113, 8.013], [-3.996, 4.209, 8.02], [-3.991, -1.404, 8.025], [-12.045, -7.131, 8.055], [-6.038, -2.759, 7.939], [-10.041, -8.526, 8.012], [-6.012, 2.814, 8.066], [-10.048, -2.844, 8.079], [-2.008, 2.778, 8.109], [-8.076, -5.583, 9.899], [-8.063, 0.075, 9.911], [-6.076, -4.203, 9.874], [-4.08, 0.08, 9.972], [-3.948, 5.608, 10.024], [-11.972, -5.675, 10.017], [-13.984, -4.287, 9.992], [-6.068, 1.51, 10.17], [-10.054, -4.157, 10.199], [-1.935, 1.43, 10.331], [-6.315, -2.774, 11.802], [-4.007, -1.673, 11.863], [-8.179, -1.235, 11.955], [-9.785, -8.426, 11.889], [-4.066, 4.087, 11.98], [-7.829, -6.797, 12.1], [-11.64, -6.886, 12.155], [-6.169, 2.634, 12.236], [-2.058, -0.175, 12.453], [-10.289, -3.625, 12.736], [-13.122, -8.912, 12.902], [-7.392, 0.706, 13.214], [-9.656, -5.922, 13.398], [-9.964, -1.375, 13.554], [-4.101, 5.86, 13.578], [-4.738, -3.018, 13.549], [-6.984, -4.565, 13.752], [-4.569, 1.291, 13.728], [-13.806, -4.676, 13.816], [-12.308, -2.544, 13.848], [-3.058, 3.478, 13.996], [-3.589, -0.962, 14.124], [-12.749, -6.893, 14.241], [-2.186, 1.119, 14.616], [-11.41, -4.717, 14.72], [-9.144, -3.734, 14.88], [-6.634, 2.264, 14.927], [-8.897, 0.836, 15.056], [-11.882, -9.263, 15.107], [-7.98, -1.455, 15.404], [-5.243, 4.43, 15.389], [-10.485, -7.05, 15.464], [-8.13, -6.015, 15.576], [-5.761, -0.158, 15.537], [-14.892, -5.928, 15.747], [-4.259, 2.114, 16.074], [-13.504, -3.647, 16.09], [-6.909, -3.693, 16.16], [-11.164, -2.658, 16.284], [-4.617, -2.5, 16.229], [-13.906, -8.254, 16.322], [-12.547, -5.96, 16.693], [-9.933, -0.387, 16.843], [-3.315, -0.23, 16.577], [-10.21, -4.954, 17.002], [-7.601, 0.794, 17.073], [-0.917, 0.755, 17.003], [-8.928, -2.71, 17.458], [-6.308, 3.038, 17.39], [-11.584, -8.305, 17.452], [-6.6, -1.603, 17.654], [-3.916, 4.076, 17.69], [-9.195, -7.293, 17.702], [-7.917, -5.004, 18.088], [-5.265, 0.725, 18.008], [-14.595, -4.92, 18.06], [-12.234, -3.911, 18.313], [-5.576, -3.89, 18.3], [-2.919, 1.775, 18.276], [-10.933, -1.695, 18.785], [-4.274, -1.634, 18.685], [-13.613, -7.278, 18.715], [-8.603, -0.624, 19.039], [-1.936, -0.59, 18.949], [-11.256, -6.261, 19.014], [-9.934, -3.968, 19.422], [-7.281, 1.736, 19.381], [-12.62, -9.58, 19.368], [-7.614, -2.92, 19.667], [-4.942, 2.769, 19.606], [-10.265, -8.554, 19.673], [-6.274, -0.665, 20.053], [-3.602, 5.06, 20.039], [-8.941, -6.317, 20.11], [-3.957, 0.387, 20.287], [-13.291, -5.252, 20.337], [-6.612, -5.278, 20.366], [-5.292, -2.947, 20.69], [-2.606, 2.756, 20.657], [-11.964, -2.942, 20.742], [-9.624, -1.919, 21.023], [-2.947, -1.897, 20.908], [-12.298, -7.537, 20.974], [-8.302, 0.339, 21.396], [-1.605, 0.393, 21.316], [-10.965, -5.291, 21.419], [-5.96, 1.385, 21.615], [-11.3, -9.899, 21.665], [-8.633, -4.268, 21.727], [-7.298, -1.952, 22.081], [-4.631, 3.752, 21.978], [-9.984, -7.581, 22.089], [-4.992, -0.934, 22.326], [-14.331, -6.542, 22.289], [-7.646, -6.565, 22.359], [-3.644, 1.369, 22.621], [-13.009, -4.248, 22.731], [-6.315, -4.246, 22.742], [-13.331, -8.91, 22.914], [-10.661, -3.258, 23.042], [-3.952, -3.281, 22.879], [-2.633, -0.91, 23.243], [-12.01, -6.547, 23.377], [-9.32, -0.911, 23.389], [-6.966, 0.071, 23.619], [-0.295, 0.14, 23.59], [-9.672, -5.573, 23.722]]}, "structure_relaxed_in_r2scan": {"lattice_angstrom": [[-4.015, 5.667, 0.0], [-12.044, -11.333, 0.0], [-1.364, 1.985, 42.553]], "species": ["Ni", "Ni", "Ni", "Sb", "Sb", "Sb", "Ni", "Ni", "Ni", "Ni", "Ni", "Ni", "Ni", "Ni", "Ni", "Ni", "Ni", "Sb", "Sb", "Sb", "Ni", "Ni", "Ni", "Ni", "Ni", "Sb", "Sb", "Sb", "As", "As", "As", "Ga", "Ga", "As", "Ga", "As", "Ga", "Ga", "Al", "Al", "Al", "As", "As", "As", "Al", "Al", "As", "As", "As", "As", "As", "As", "As", "Ga", "Ga", "Ga", "Ga", "Ga", "Al", "Al", "Al", "Al", "Al", "As", "As", "As", "As", "As", "Ga", "As", "Ga", "As", "Ga", "As", "Ga", "As", "Ga", "As", "Al", "Al", "Al", "Al", "Al", "As", "As", "As", "As", "As", "Ga", "As", "Ga", "As", "Ga", "As", "Ga", "As", "Ga", "As", "Al", "Al", "Al", "Al", "Al", "As", "As", "As", "As", "As", "Ga", "As", "Ga", "As", "Ga", "As", "Ga", "As", "Ga", "As", "Al", "Al", "Al", "Al", "Al", "As", "As", "As", "As", "As", "Ga", "As", "Ga", "As", "Ga", "As", "Ga", "As", "Ga", "As", "As", "As", "As", "As", "As", "Al", "Al", "Al", "Al", "Al", "Ga", "Ga", "As", "Ga", "Ga", "Ga", "As", "As", "As", "As", "Al", "As", "As", "Al", "As", "As", "As", "Ni", "Al", "Al", "Al", "Al", "Ni", "Ni", "Ni", "Ni", "Sb", "Sb", "Sb", "Ni", "Ni", "Ni", "Ni", "Ni", "Ni", "Ni", "Ni", "Ni", "Ni", "Sb", "Sb", "Sb", "Ni", "Ni", "Ni", "Ni", "Ni", "Ni", "Sb", "Sb", "Sb", "Ni", "Ni", "Ni", "Ni", "Ni", "Ni", "Ni", "Ni", "Ni", "Ni", "Ni", "Ni", "Sb", "Sb", "Sb", "Ni", "Ni", "Ni", "Ni", "Ni", "Ni", "Sb", "Sb", "Sb", "Ni", "Ni", "Ni", "Ni", "Ni", "Ni", "Ni", "Ni", "Ni", "Ni", "Ni", "Ni", "Sb", "Sb", "Sb", "Ni", "Ni", "Ni", "Ni", "Ni", "Ni", "Sb", "Sb", "Sb", "Ni", "Ni", "Ni", "Ni", "Ni", "Ni", "Ni", "Ni", "Ni", "Ni", "Ni", "Ni", "Sb", "Sb", "Sb", "Ni", "Ni", "Ni"], "cartesian_positions_angstrom": [[-4.26, 0.334, -18.572], [-6.98, -5.256, -18.442], [-13.701, -5.246, -18.452], [-1.975, 1.378, -18.324], [-11.353, -4.243, -18.138], [-8.711, 1.425, -18.076], [-12.745, -7.454, -17.958], [-10.032, -1.813, -17.907], [-3.346, -1.931, -17.894], [-7.562, -0.834, -17.754], [-5.004, 4.772, -17.764], [-10.309, -6.546, -17.626], [-6.287, 1.377, -17.438], [-11.688, -9.899, -17.307], [-8.922, -4.216, -17.217], [-4.006, 2.381, -17.039], [-6.524, -3.107, -16.576], [-5.303, -0.821, -16.572], [-14.899, -6.576, -16.484], [-8.056, -6.566, -16.463], [-13.471, -3.113, -16.408], [-12.567, -5.365, -16.143], [-2.92, 0.038, -16.112], [-1.701, 2.514, -16.128], [-10.833, -3.159, -15.897], [-8.647, -1.948, -15.807], [-5.998, 3.289, -15.815], [-11.574, -7.69, -15.737], [-6.073, -3.981, -14.353], [-13.759, -4.15, -14.261], [-1.948, 1.364, -14.206], [-15.847, -5.533, -14.088], [-4.123, 0.07, -14.037], [-10.084, -4.189, -13.949], [-7.989, -5.447, -13.993], [-6.21, 1.401, -13.873], [-8.312, 0.052, -13.947], [-11.899, -5.737, -13.776], [-6.06, -2.794, -12.171], [-9.894, -8.513, -12.123], [-2.053, 2.734, -12.115], [-3.986, 4.238, -12.135], [-7.996, -6.988, -12.054], [-4.066, -1.372, -12.05], [-6.062, 2.906, -11.972], [-10.061, -2.789, -11.96], [-12.026, -7.269, -11.936], [-8.065, -1.373, -11.962], [-14.006, -4.279, -10.104], [-6.035, -4.185, -10.099], [-2.005, 1.382, -10.068], [-10.061, -4.257, -10.001], [-6.03, 1.468, -9.99], [-3.985, 5.639, -10.092], [-4.043, 0.018, -10.027], [-8.022, -5.627, -10.025], [-12.03, -5.735, -9.996], [-8.044, 0.058, -9.99], [-10.014, -8.53, -8.063], [-2.005, 2.809, -8.052], [-6.03, -2.825, -8.046], [-10.046, -2.827, -8.018], [-6.015, 2.865, -8.0], [-3.994, 4.257, -8.046], [-8.031, -7.076, -8.035], [-4.024, -1.41, -8.026], [-8.04, -1.407, -8.02], [-12.034, -7.128, -7.998], [-12.044, -5.667, -6.022], [-2.007, 1.422, -6.022], [-8.029, -5.667, -6.022], [-14.051, -4.245, -6.022], [-8.029, 0.0, -6.022], [-10.037, -4.245, -6.022], [-4.015, 0.0, -6.022], [-6.022, -4.245, -6.022], [0.0, 0.0, -6.022], [-6.022, 1.422, -6.022], [-2.007, 2.833, -4.015], [-10.037, -8.5, -4.015], [-10.037, -2.833, -4.015], [-6.022, -2.833, -4.015], [-6.022, 2.833, -4.015], [-12.044, -7.089, -4.015], [-8.029, -7.089, -4.015], [-8.029, -1.422, -4.015], [-4.015, -1.422, -4.015], [-4.015, 4.245, -4.015], [-12.044, -5.667, -2.007], [-2.007, 1.422, -2.007], [-8.029, -5.667, -2.007], [-14.051, -4.245, -2.007], [-8.029, 0.0, -2.007], [-10.037, -4.245, -2.007], [-4.015, 0.0, -2.007], [-6.022, -4.245, -2.007], [0.0, 0.0, -2.007], [-6.022, 1.422, -2.007], [-2.007, 2.833, 0.0], [-10.037, -8.5, 0.0], [-10.037, -2.833, 0.0], [-6.022, -2.833, 0.0], [-6.022, 2.833, 0.0], [-12.044, -7.089, 0.0], [-8.029, -7.089, 0.0], [-8.029, -1.422, 0.0], [-4.015, -1.422, 0.0], [-4.015, 4.245, 0.0], [-12.044, -5.667, 2.007], [-2.007, 1.422, 2.007], [-8.029, -5.667, 2.007], [-14.051, -4.245, 2.007], [-8.029, 0.0, 2.007], [-10.037, -4.245, 2.007], [-4.015, 0.0, 2.007], [-6.022, -4.245, 2.007], [0.0, 0.0, 2.007], [-6.022, 1.422, 2.007], [-2.007, 2.833, 4.015], [-10.037, -8.5, 4.015], [-10.037, -2.833, 4.015], [-6.022, -2.833, 4.015], [-6.022, 2.833, 4.015], [-12.044, -7.089, 4.015], [-8.029, -7.089, 4.015], [-8.029, -1.422, 4.015], [-4.015, -1.422, 4.015], [-4.015, 4.245, 4.015], [-12.044, -5.667, 6.022], [-2.007, 1.422, 6.022], [-8.029, -5.667, 6.022], [-14.051, -4.245, 6.022], [-8.029, 0.0, 6.022], [-10.037, -4.245, 6.022], [-4.015, 0.0, 6.022], [-6.022, -4.245, 6.022], [0.0, 0.0, 6.022], [-6.022, 1.422, 6.022], [-8.066, -1.411, 7.977], [-8.049, -7.096, 8.01], [-3.994, 4.224, 8.015], [-3.991, -1.41, 8.015], [-12.047, -7.121, 8.039], [-6.039, -2.763, 7.951], [-10.036, -8.515, 8.012], [-6.004, 2.817, 8.074], [-10.054, -2.842, 8.082], [-2.01, 2.778, 8.115], [-8.083, -5.574, 9.916], [-8.06, 0.069, 9.911], [-6.072, -4.201, 9.882], [-4.077, 0.065, 9.98], [-3.952, 5.615, 10.034], [-11.976, -5.662, 10.006], [-13.985, -4.272, 9.987], [-6.062, 1.491, 10.152], [-10.058, -4.146, 10.201], [-1.932, 1.437, 10.302], [-6.311, -2.756, 11.809], [-3.99, -1.697, 11.872], [-8.162, -1.215, 11.957], [-9.767, -8.418, 11.887], [-4.077, 4.117, 11.993], [-7.867, -6.766, 12.12], [-11.659, -6.919, 12.116], [-6.127, 2.599, 12.222], [-2.072, -0.179, 12.481], [-10.295, -3.608, 12.765], [-13.139, -8.91, 12.917], [-7.366, 0.694, 13.249], [-9.736, -5.933, 13.388], [-9.952, -1.343, 13.553], [-4.101, 5.907, 13.586], [-4.716, -3.025, 13.552], [-6.946, -4.543, 13.762], [-4.563, 1.29, 13.751], [-13.794, -4.662, 13.812], [-12.3, -2.513, 13.878], [-3.055, 3.489, 14.026], [-3.589, -0.965, 14.151], [-12.702, -6.862, 14.217], [-2.203, 1.14, 14.635], [-11.416, -4.675, 14.751], [-9.135, -3.72, 14.899], [-6.622, 2.267, 14.955], [-8.897, 0.841, 15.081], [-11.874, -9.236, 15.137], [-7.983, -1.447, 15.44], [-5.244, 4.443, 15.398], [-10.475, -7.039, 15.487], [-8.144, -6.005, 15.55], [-5.78, -0.152, 15.535], [-14.893, -5.905, 15.742], [-4.253, 2.127, 16.09], [-13.503, -3.642, 16.091], [-6.926, -3.681, 16.155], [-11.161, -2.636, 16.288], [-4.624, -2.494, 16.215], [-13.903, -8.23, 16.32], [-12.548, -5.953, 16.667], [-9.962, -0.381, 16.851], [-3.322, -0.215, 16.582], [-10.216, -4.952, 17.012], [-7.584, 0.809, 17.09], [-0.918, 0.768, 16.982], [-8.941, -2.703, 17.475], [-6.303, 3.046, 17.395], [-11.579, -8.304, 17.468], [-6.586, -1.609, 17.669], [-3.911, 4.086, 17.693], [-9.189, -7.295, 17.721], [-7.923, -5.0, 18.09], [-5.258, 0.732, 18.014], [-14.597, -4.93, 18.069], [-12.241, -3.912, 18.308], [-5.575, -3.887, 18.284], [-2.907, 1.776, 18.268], [-10.944, -1.692, 18.799], [-4.273, -1.632, 18.675], [-13.62, -7.283, 18.716], [-8.603, -0.62, 19.024], [-1.929, -0.579, 18.942], [-11.263, -6.254, 19.015], [-9.938, -3.966, 19.418], [-7.279, 1.743, 19.391], [-12.616, -9.585, 19.365], [-7.616, -2.922, 19.665], [-4.934, 2.772, 19.609], [-10.265, -8.554, 19.676], [-6.275, -0.678, 20.055], [-3.602, 5.041, 20.063], [-8.951, -6.324, 20.116], [-3.96, 0.367, 20.282], [-13.297, -5.272, 20.338], [-6.611, -5.299, 20.359], [-5.291, -2.959, 20.676], [-2.603, 2.735, 20.656], [-11.969, -2.958, 20.738], [-9.617, -1.938, 21.012], [-2.936, -1.903, 20.894], [-12.298, -7.558, 20.967], [-8.307, 0.309, 21.391], [-1.607, 0.37, 21.316], [-10.975, -5.299, 21.422], [-5.963, 1.37, 21.619], [-11.304, -9.913, 21.662], [-8.632, -4.288, 21.718], [-7.306, -1.969, 22.062], [-4.637, 3.734, 21.978], [-9.988, -7.596, 22.087], [-5.0, -0.949, 22.3], [-14.335, -6.564, 22.286], [-7.638, -6.585, 22.339], [-3.641, 1.344, 22.609], [-13.007, -4.27, 22.725], [-6.297, -4.268, 22.719], [-13.335, -8.949, 22.922], [-10.659, -3.275, 23.028], [-3.943, -3.309, 22.86], [-2.651, -0.942, 23.237], [-12.018, -6.586, 23.373], [-9.326, -0.94, 23.385], [-6.978, 0.044, 23.618], [-0.309, 0.108, 23.586], [-9.678, -5.609, 23.686]]}}, {"contact_face": "(110)", "contact_strains_percent": [3.4, -3.2], "area_angstrom2": 91.0, "formula": "Al28As52Ga25Ni70Sb18", "electron_barrier_eV": 0.93, "hole_barrier_eV": 0.81, "interface_energy_J_per_m2": 0.82, "k_mesh": [4, 2, 1], "largest_force_eV_per_angstrom": 0.06, "relaxation_settled": true, "thickest_mixed_layer_angstrom": 1.0, "contact_atoms": 88, "contact_atoms_over_3.6_angstrom_from_the_semiconductors": 46, "structure_from_the_learned_potential": {"lattice_angstrom": [[8.029, 0.0, 0.0], [0.0, 11.333, 0.0], [0.317, 5.59, 37.801]], "species": ["Sb", "Sb", "Sb", "Sb", "Sb", "Sb", "Ni", "Ni", "Ni", "Ni", "Ni", "Ni", "Ni", "Ni", "Ni", "Ni", "Ni", "Ni", "Ga", "Ni", "Ni", "Al", "Al", "Al", "Al", "As", "As", "Ni", "As", "As", "As", "As", "As", "As", "Ga", "Ga", "Ga", "Ga", "Al", "Al", "Al", "Al", "As", "As", "As", "As", "Ga", "As", "Ga", "As", "Ga", "As", "Ga", "As", "Al", "Al", "Al", "Al", "As", "As", "As", "As", "Ga", "As", "Ga", "As", "Ga", "As", "Ga", "As", "Al", "Al", "Al", "Al", "As", "As", "As", "As", "Ga", "As", "Ga", "As", "Ga", "As", "Ga", "As", "Al", "Al", "Al", "Al", "As", "As", "As", "As", "Ga", "As", "Ga", "As", "Ga", "As", "Ga", "As", "As", "As", "As", "As", "Al", "Al", "Al", "Al", "Ga", "Ga", "As", "Ga", "As", "Ga", "As", "As", "Ni", "As", "As", "Al", "Al", "As", "Al", "As", "Al", "Ni", "Ni", "Ni", "Ni", "Ni", "Ni", "Ni", "Ni", "Ni", "Ni", "Ni", "Ni", "Ni", "Ni", "Ni", "Ni", "Ni", "Ni", "Sb", "Sb", "Sb", "Sb", "Sb", "Sb", "Ni", "Ni", "Ni", "Ni", "Ni", "Ni", "Ni", "Ni", "Ni", "Ni", "Ni", "Ni", "Ni", "Ni", "Ni", "Ni", "Ni", "Ni", "Sb", "Sb", "Sb", "Sb", "Sb", "Sb", "Ni", "Ni", "Ni", "Ni", "Ni", "Ni", "Ni", "Ni", "Ni", "Ni", "Ni", "Ni", "Ni", "Ni", "Ni", "Ni", "Ni", "Ni"], "cartesian_positions_angstrom": [[1.775, 3.49, -15.573], [4.381, 10.902, -15.537], [7.013, 7.221, -15.542], [2.479, 7.932, -15.472], [5.327, 4.009, -15.539], [7.967, 11.569, -15.336], [7.663, 4.737, -14.828], [2.219, 1.084, -14.68], [5.85, 1.572, -14.63], [4.938, 8.325, -14.464], [0.388, 9.202, -14.315], [0.068, 2.541, -13.806], [3.677, 2.93, -13.798], [3.248, 6.404, -13.752], [0.627, 6.679, -13.681], [5.801, 6.02, -13.59], [5.974, 10.403, -13.401], [1.796, 4.413, -13.216], [4.126, 0.762, -13.099], [5.958, 3.583, -13.077], [2.146, 10.543, -13.042], [6.844, 8.067, -12.662], [2.035, 8.146, -12.438], [1.838, 1.991, -12.403], [6.771, 1.244, -12.406], [7.734, 4.86, -12.41], [4.024, 4.744, -12.325], [4.611, 7.558, -12.059], [0.003, 10.245, -12.083], [4.126, 9.805, -11.952], [5.994, 7.237, -10.149], [1.957, 7.163, -10.112], [6.055, 1.394, -10.035], [2.056, 1.366, -10.017], [3.978, 5.745, -10.035], [7.959, 5.758, -10.038], [4.077, 11.262, -9.913], [0.037, 11.319, -9.808], [2.02, 2.849, -8.052], [6.033, 2.857, -8.05], [2.011, 8.456, -8.038], [5.999, 8.484, -8.034], [0.005, 4.261, -8.082], [4.02, 4.265, -8.068], [4.002, 9.858, -7.953], [0.004, 9.826, -7.937], [8.029, 0.0, -6.022], [6.022, 7.089, -6.022], [8.029, 5.667, -6.022], [6.022, 1.422, -6.022], [4.015, 0.0, -6.022], [2.007, 7.089, -6.022], [4.015, 5.667, -6.022], [2.007, 1.422, -6.022], [6.022, 8.5, -4.015], [6.022, 2.833, -4.015], [2.007, 8.5, -4.015], [2.007, 2.833, -4.015], [8.029, 9.911, -4.015], [8.029, 4.245, -4.015], [4.015, 9.911, -4.015], [4.015, 4.245, -4.015], [8.029, 0.0, -2.007], [6.022, 7.089, -2.007], [8.029, 5.667, -2.007], [6.022, 1.422, -2.007], [4.015, 0.0, -2.007], [2.007, 7.089, -2.007], [4.015, 5.667, -2.007], [2.007, 1.422, -2.007], [6.022, 8.5, 0.0], [6.022, 2.833, 0.0], [2.007, 8.5, 0.0], [2.007, 2.833, 0.0], [8.029, 9.911, 0.0], [8.029, 4.245, 0.0], [4.015, 9.911, 0.0], [4.015, 4.245, 0.0], [8.029, 0.0, 2.007], [6.022, 7.089, 2.007], [8.029, 5.667, 2.007], [6.022, 1.422, 2.007], [4.015, 0.0, 2.007], [2.007, 7.089, 2.007], [4.015, 5.667, 2.007], [2.007, 1.422, 2.007], [6.022, 8.5, 4.015], [6.022, 2.833, 4.015], [2.007, 8.5, 4.015], [2.007, 2.833, 4.015], [8.029, 9.911, 4.015], [8.029, 4.245, 4.015], [4.015, 9.911, 4.015], [4.015, 4.245, 4.015], [8.029, 0.0, 6.022], [6.022, 7.089, 6.022], [8.029, 5.667, 6.022], [6.022, 1.422, 6.022], [4.015, 0.0, 6.022], [2.007, 7.089, 6.022], [4.015, 5.667, 6.022], [2.007, 1.422, 6.022], [-0.009, 9.845, 7.949], [4.0, 9.854, 7.946], [4.012, 4.263, 8.08], [8.032, 4.262, 8.088], [5.993, 8.484, 8.014], [1.995, 8.478, 8.018], [6.03, 2.86, 8.046], [2.02, 2.847, 8.065], [0.117, 11.378, 9.798], [4.114, 11.299, 9.868], [6.108, 1.387, 9.994], [7.929, 5.703, 10.095], [2.128, 1.399, 10.045], [3.899, 5.627, 10.124], [5.908, 7.157, 10.09], [1.926, 7.177, 10.11], [3.774, 7.613, 11.739], [0.213, 10.213, 11.967], [4.211, 9.969, 11.963], [6.252, 8.21, 12.329], [6.174, 1.502, 12.452], [3.798, 4.631, 12.496], [1.382, 8.032, 12.477], [7.787, 4.91, 12.511], [2.009, 1.449, 12.541], [6.265, 10.411, 13.102], [2.245, 10.273, 13.19], [1.822, 5.786, 13.272], [4.117, 2.459, 13.297], [7.992, 2.737, 13.309], [5.161, 6.342, 13.345], [5.928, 3.998, 13.671], [4.315, 11.492, 13.768], [7.624, 6.918, 13.807], [0.233, 0.343, 13.827], [2.098, 3.501, 13.998], [3.192, 7.763, 14.076], [5.527, 8.386, 14.753], [0.736, 9.056, 14.78], [6.133, 1.582, 14.817], [2.45, 1.071, 14.889], [3.6, 5.264, 14.942], [0.014, 4.675, 14.944], [3.144, 9.851, 15.576], [6.724, 10.451, 15.631], [1.47, 6.642, 15.694], [5.913, 6.012, 15.721], [0.426, 2.288, 15.751], [4.099, 2.849, 15.76], [1.004, 11.083, 16.461], [3.779, 7.335, 16.493], [6.372, 3.567, 16.55], [7.312, 7.963, 16.503], [1.934, 4.2, 16.563], [4.534, 0.426, 16.464], [1.551, 8.712, 17.3], [4.226, 4.925, 17.386], [6.835, 1.134, 17.34], [2.449, 1.7, 17.376], [5.151, 9.268, 17.256], [7.862, 5.454, 17.386], [7.43, 9.967, 18.131], [2.094, 6.195, 18.19], [4.737, 2.416, 18.226], [2.961, 10.612, 18.113], [5.667, 6.83, 18.178], [0.289, 3.054, 18.216], [5.245, 11.322, 18.988], [7.962, 7.545, 18.99], [2.584, 3.776, 19.059], [0.84, 0.561, 18.983], [3.539, 8.111, 18.968], [6.207, 4.323, 19.065], [3.137, 1.272, 19.839], [5.834, 8.823, 19.771], [0.454, 5.072, 19.888], [1.367, 9.481, 19.769], [4.036, 5.693, 19.824], [6.684, 1.896, 19.828], [3.658, 10.172, 20.595], [6.331, 6.4, 20.678], [0.908, 2.671, 20.678], [4.597, 3.106, 20.735], [7.27, 10.735, 20.596], [1.904, 6.958, 20.658], [1.578, 11.487, 21.477], [4.227, 7.666, 21.468], [6.864, 3.905, 21.614], [4.987, 0.71, 21.6], [7.767, 8.316, 21.454], [2.363, 4.592, 21.578]]}, "structure_relaxed_in_r2scan": {"lattice_angstrom": [[8.029, 0.0, 0.0], [0.0, 11.333, 0.0], [0.324, 5.586, 37.782]], "species": ["Sb", "Sb", "Sb", "Sb", "Sb", "Sb", "Ni", "Ni", "Ni", "Ni", "Ni", "Ni", "Ni", "Ni", "Ni", "Ni", "Ni", "Ni", "Ga", "Ni", "Ni", "Al", "Al", "Al", "Al", "As", "As", "Ni", "As", "As", "As", "As", "As", "As", "Ga", "Ga", "Ga", "Ga", "Al", "Al", "Al", "Al", "As", "As", "As", "As", "Ga", "As", "Ga", "As", "Ga", "As", "Ga", "As", "Al", "Al", "Al", "Al", "As", "As", "As", "As", "Ga", "As", "Ga", "As", "Ga", "As", "Ga", "As", "Al", "Al", "Al", "Al", "As", "As", "As", "As", "Ga", "As", "Ga", "As", "Ga", "As", "Ga", "As", "Al", "Al", "Al", "Al", "As", "As", "As", "As", "Ga", "As", "Ga", "As", "Ga", "As", "Ga", "As", "As", "As", "As", "As", "Al", "Al", "Al", "Al", "Ga", "Ga", "As", "Ga", "As", "Ga", "As", "As", "Ni", "As", "As", "Al", "Al", "As", "Al", "As", "Al", "Ni", "Ni", "Ni", "Ni", "Ni", "Ni", "Ni", "Ni", "Ni", "Ni", "Ni", "Ni", "Ni", "Ni", "Ni", "Ni", "Ni", "Ni", "Sb", "Sb", "Sb", "Sb", "Sb", "Sb", "Ni", "Ni", "Ni", "Ni", "Ni", "Ni", "Ni", "Ni", "Ni", "Ni", "Ni", "Ni", "Ni", "Ni", "Ni", "Ni", "Ni", "Ni", "Sb", "Sb", "Sb", "Sb", "Sb", "Sb", "Ni", "Ni", "Ni", "Ni", "Ni", "Ni", "Ni", "Ni", "Ni", "Ni", "Ni", "Ni", "Ni", "Ni", "Ni", "Ni", "Ni", "Ni"], "cartesian_positions_angstrom": [[1.752, 3.504, -15.569], [4.381, 10.898, -15.526], [6.992, 7.238, -15.528], [2.47, 7.922, -15.48], [5.312, 4.008, -15.535], [7.947, 11.593, -15.35], [7.626, 4.758, -14.858], [2.198, 1.107, -14.69], [5.864, 1.579, -14.618], [4.92, 8.339, -14.465], [0.409, 9.215, -14.343], [0.057, 2.596, -13.795], [3.653, 2.939, -13.822], [3.256, 6.415, -13.767], [0.624, 6.68, -13.689], [5.828, 6.028, -13.569], [6.002, 10.432, -13.449], [1.794, 4.439, -13.231], [4.125, 0.792, -13.094], [5.947, 3.601, -13.064], [2.18, 10.521, -13.11], [6.86, 8.124, -12.677], [2.062, 8.143, -12.452], [1.823, 1.996, -12.408], [6.765, 1.271, -12.394], [7.73, 4.846, -12.418], [4.032, 4.769, -12.347], [4.64, 7.588, -12.082], [0.036, 10.302, -12.115], [4.135, 9.818, -11.975], [5.976, 7.217, -10.15], [1.952, 7.152, -10.117], [6.063, 1.366, -10.01], [2.07, 1.364, -10.015], [3.972, 5.721, -10.046], [7.953, 5.743, -10.055], [4.086, 11.242, -9.918], [0.052, 11.312, -9.803], [2.018, 2.847, -8.054], [6.036, 2.851, -8.051], [2.011, 8.452, -8.043], [6.0, 8.48, -8.041], [0.004, 4.265, -8.074], [4.022, 4.263, -8.056], [4.001, 9.859, -7.945], [0.007, 9.822, -7.929], [8.029, 0.0, -6.022], [6.022, 7.089, -6.022], [8.029, 5.667, -6.022], [6.022, 1.422, -6.022], [4.015, 0.0, -6.022], [2.007, 7.089, -6.022], [4.015, 5.667, -6.022], [2.007, 1.422, -6.022], [6.022, 8.5, -4.015], [6.022, 2.833, -4.015], [2.007, 8.5, -4.015], [2.007, 2.833, -4.015], [8.029, 9.911, -4.015], [8.029, 4.245, -4.015], [4.015, 9.911, -4.015], [4.015, 4.245, -4.015], [8.029, 0.0, -2.007], [6.022, 7.089, -2.007], [8.029, 5.667, -2.007], [6.022, 1.422, -2.007], [4.015, 0.0, -2.007], [2.007, 7.089, -2.007], [4.015, 5.667, -2.007], [2.007, 1.422, -2.007], [6.022, 8.5, 0.0], [6.022, 2.833, 0.0], [2.007, 8.5, 0.0], [2.007, 2.833, 0.0], [8.029, 9.911, 0.0], [8.029, 4.245, 0.0], [4.015, 9.911, 0.0], [4.015, 4.245, 0.0], [8.029, 0.0, 2.007], [6.022, 7.089, 2.007], [8.029, 5.667, 2.007], [6.022, 1.422, 2.007], [4.015, 0.0, 2.007], [2.007, 7.089, 2.007], [4.015, 5.667, 2.007], [2.007, 1.422, 2.007], [6.022, 8.5, 4.015], [6.022, 2.833, 4.015], [2.007, 8.5, 4.015], [2.007, 2.833, 4.015], [8.029, 9.911, 4.015], [8.029, 4.245, 4.015], [4.015, 9.911, 4.015], [4.015, 4.245, 4.015], [8.029, 0.0, 6.022], [6.022, 7.089, 6.022], [8.029, 5.667, 6.022], [6.022, 1.422, 6.022], [4.015, 0.0, 6.022], [2.007, 7.089, 6.022], [4.015, 5.667, 6.022], [2.007, 1.422, 6.022], [0.0, 9.853, 7.95], [4.012, 9.863, 7.948], [4.02, 4.256, 8.063], [8.039, 4.261, 8.079], [6.005, 8.481, 8.027], [2.007, 8.485, 8.019], [6.037, 2.849, 8.053], [2.022, 2.839, 8.07], [0.112, 11.363, 9.824], [4.1, 11.274, 9.901], [6.097, 1.364, 9.994], [7.958, 5.699, 10.103], [2.122, 1.392, 10.05], [3.918, 5.618, 10.116], [5.927, 7.155, 10.094], [1.945, 7.179, 10.085], [3.76, 7.597, 11.715], [0.198, 10.167, 11.98], [4.2, 9.947, 11.997], [6.257, 8.212, 12.341], [6.165, 1.531, 12.453], [3.851, 4.66, 12.487], [1.374, 8.029, 12.459], [7.912, 4.868, 12.506], [2.012, 1.47, 12.552], [6.243, 10.426, 13.116], [2.238, 10.281, 13.217], [1.879, 5.803, 13.27], [4.129, 2.512, 13.315], [7.998, 2.713, 13.334], [5.095, 6.397, 13.383], [5.988, 4.045, 13.651], [4.304, 11.546, 13.762], [7.61, 6.867, 13.787], [0.234, 0.328, 13.86], [2.099, 3.525, 14.02], [3.2, 7.827, 14.074], [5.54, 8.395, 14.768], [0.714, 9.045, 14.779], [6.126, 1.592, 14.815], [2.442, 1.083, 14.894], [3.595, 5.272, 14.977], [0.022, 4.666, 14.975], [3.128, 9.865, 15.584], [6.723, 10.461, 15.626], [1.466, 6.668, 15.67], [5.928, 6.01, 15.71], [0.42, 2.275, 15.762], [4.094, 2.857, 15.768], [1.002, 11.078, 16.473], [3.772, 7.348, 16.486], [6.358, 3.57, 16.56], [7.306, 7.953, 16.515], [1.945, 4.192, 16.565], [4.523, 0.426, 16.458], [1.538, 8.715, 17.305], [4.214, 4.963, 17.384], [6.805, 1.149, 17.331], [2.453, 1.674, 17.38], [5.162, 9.264, 17.24], [7.884, 5.422, 17.376], [7.427, 9.961, 18.124], [2.09, 6.191, 18.17], [4.731, 2.421, 18.23], [2.962, 10.607, 18.12], [5.655, 6.836, 18.167], [0.288, 3.046, 18.214], [5.25, 11.319, 18.985], [7.961, 7.529, 18.984], [2.584, 3.771, 19.059], [0.83, 0.566, 18.976], [3.53, 8.111, 18.958], [6.206, 4.329, 19.063], [3.137, 1.275, 19.826], [5.823, 8.825, 19.765], [0.459, 5.064, 19.882], [1.355, 9.481, 19.767], [4.026, 5.693, 19.818], [6.692, 1.893, 19.82], [3.644, 10.179, 20.574], [6.317, 6.403, 20.658], [0.898, 2.691, 20.689], [4.612, 3.088, 20.736], [7.279, 10.723, 20.578], [1.915, 6.956, 20.641], [1.579, 11.495, 21.457], [4.229, 7.661, 21.467], [6.872, 3.912, 21.6], [4.997, 0.692, 21.587], [7.771, 8.306, 21.434], [2.378, 4.595, 21.584]]}}, {"contact_face": "(001)", "contact_strains_percent": [3.8, -2.1], "area_angstrom2": 91.0, "formula": "Al28As57Ga28Ni70Sb24", "electron_barrier_eV": 0.8, "hole_barrier_eV": 0.94, "interface_energy_J_per_m2": 0.89, "rough_electron_barriers_at_the_semiconductors_upper_and_lower_faces_from_the_field_in_its_middle_eV": [0.86, 0.74], "k_mesh": [4, 2, 1], "largest_force_eV_per_angstrom": 0.052, "relaxation_settled": true, "thickest_mixed_layer_angstrom": 0.0, "contact_atoms": 94, "contact_atoms_over_3.6_angstrom_from_the_semiconductors": 65, "structure_from_the_learned_potential": {"lattice_angstrom": [[4.015, 5.667, 0.0], [-12.044, 5.667, 0.0], [3.862, 0.751, 41.85]], "species": ["Ni", "Ni", "Ni", "Ni", "Ni", "Ni", "Ni", "Ni", "Sb", "Ni", "Ni", "Ni", "Ni", "Sb", "Sb", "Sb", "Sb", "Sb", "Sb", "Sb", "Ni", "Ni", "Ni", "Ni", "Ni", "Ni", "Ni", "Ni", "Ni", "Ni", "Ni", "Ni", "As", "As", "As", "Ga", "Ga", "Ga", "Ga", "As", "As", "Al", "As", "Al", "Al", "Al", "As", "As", "As", "As", "As", "As", "As", "Ga", "Ga", "Ga", "Ga", "Al", "Al", "Al", "Al", "As", "As", "As", "As", "Ga", "As", "Ga", "As", "Ga", "As", "Ga", "As", "Al", "Al", "Al", "Al", "As", "As", "As", "As", "Ga", "As", "Ga", "As", "Ga", "As", "Ga", "As", "Al", "Al", "Al", "Al", "As", "As", "As", "As", "Ga", "As", "Ga", "As", "Ga", "As", "Ga", "As", "Al", "Al", "Al", "Al", "As", "As", "As", "As", "Ga", "As", "Ga", "As", "Ga", "As", "Ga", "As", "As", "As", "As", "As", "Al", "Al", "Al", "Al", "Ga", "Ga", "Ga", "As", "Ga", "As", "As", "As", "As", "As", "As", "Al", "Al", "Al", "As", "Al", "Ni", "Ni", "Ni", "Ni", "Ni", "Ni", "Ni", "Ni", "Ni", "Sb", "Sb", "Sb", "Sb", "Ni", "Ni", "Sb", "Sb", "Sb", "Ni", "Ni", "Sb", "Ni", "Ni", "Ni", "Ni", "Ni", "Ni", "Ni", "Ni", "Ni", "Ni", "Ni", "Ni", "Ni", "Ni", "Ni", "Ni", "Ni", "Sb", "Sb", "Sb", "Sb", "Ni", "Ni", "Ni", "Ni", "Ni", "Ni", "Ni", "Ni", "Sb", "Sb", "Sb", "Sb", "Ni", "Ni", "Ni", "Ni", "Ni", "Ni", "Ni", "Ni"], "cartesian_positions_angstrom": [[-6.136, 6.108, -19.021], [-3.561, 6.858, -19.02], [-7.133, 10.36, -18.994], [-8.626, 5.422, -19.002], [-2.563, 2.571, -18.98], [-1.09, 7.518, -18.985], [2.427, 3.964, -18.96], [-0.089, 3.259, -18.924], [-1.847, 5.043, -18.414], [-4.359, 4.345, -18.392], [-5.343, 8.653, -18.332], [0.707, 5.74, -18.342], [-10.392, 7.148, -18.288], [-7.849, 7.879, -18.298], [-6.857, 3.652, -18.326], [-0.84, 0.782, -18.257], [-4.851, 6.53, -16.866], [-3.819, 2.214, -16.778], [-9.913, 5.055, -16.741], [1.175, 3.588, -16.686], [-8.331, 9.98, -16.699], [-7.381, 5.764, -16.678], [-1.361, 2.848, -16.567], [-2.35, 7.262, -16.594], [-0.586, 5.397, -16.218], [-3.124, 4.762, -16.152], [-9.094, 7.562, -16.032], [-5.5, 4.016, -16.054], [-6.554, 8.183, -15.981], [-4.134, 9.128, -15.913], [1.911, 5.954, -15.782], [0.451, 1.191, -15.561], [-2.03, 5.94, -14.494], [-2.527, 8.42, -14.471], [-1.406, 1.994, -14.421], [-8.246, 10.498, -14.442], [-7.97, 5.54, -14.239], [-4.525, 5.144, -14.13], [0.468, 5.431, -14.065], [-6.038, 7.133, -13.981], [-9.981, 6.969, -13.953], [-1.927, 2.883, -12.138], [-8.04, 9.852, -12.09], [-9.99, 8.396, -11.98], [-5.99, 8.508, -11.974], [-2.119, 8.596, -11.975], [-8.085, 4.348, -11.994], [0.125, 4.231, -11.986], [-4.029, 4.135, -11.974], [-1.969, 1.456, -10.122], [-2.034, 7.032, -10.097], [-6.011, 7.074, -10.001], [-10.044, 7.064, -9.966], [-8.03, 11.331, -10.077], [0.035, 5.716, -10.028], [-4.032, 5.622, -10.002], [-8.032, 5.688, -9.972], [-2.016, 8.465, -8.056], [-1.993, 2.832, -8.046], [-6.018, 8.502, -8.015], [-10.045, 8.515, -8.004], [-8.034, 9.91, -8.06], [0.003, 4.267, -8.043], [-4.02, 4.205, -8.015], [-8.02, 4.227, -8.013], [-8.029, 5.667, -6.022], [-6.022, 7.089, -6.022], [-4.015, 5.667, -6.022], [-2.007, 7.089, -6.022], [4.015, 5.667, -6.022], [-10.037, 7.089, -6.022], [0.0, 5.667, -6.022], [-2.007, 1.422, -6.022], [-6.022, 8.5, -4.015], [-6.022, 2.833, -4.015], [2.007, 2.833, -4.015], [-2.007, 2.833, -4.015], [-8.029, 4.245, -4.015], [-4.015, 4.245, -4.015], [-8.029, 9.911, -4.015], [0.0, 4.245, -4.015], [-8.029, 5.667, -2.007], [-6.022, 7.089, -2.007], [-4.015, 5.667, -2.007], [-2.007, 7.089, -2.007], [4.015, 5.667, -2.007], [-10.037, 7.089, -2.007], [0.0, 5.667, -2.007], [-2.007, 1.422, -2.007], [-6.022, 8.5, 0.0], [-6.022, 2.833, 0.0], [-10.037, 8.5, 0.0], [-2.007, 2.833, 0.0], [-8.029, 4.245, 0.0], [-4.015, 4.245, 0.0], [-8.029, 9.911, 0.0], [0.0, 4.245, 0.0], [-8.029, 5.667, 2.007], [-6.022, 7.089, 2.007], [-4.015, 5.667, 2.007], [-2.007, 7.089, 2.007], [4.015, 5.667, 2.007], [-10.037, 7.089, 2.007], [0.0, 5.667, 2.007], [-2.007, 1.422, 2.007], [-6.022, 8.5, 4.015], [-6.022, 2.833, 4.015], [-10.037, 8.5, 4.015], [-2.007, 2.833, 4.015], [-8.029, 4.245, 4.015], [-4.015, 4.245, 4.015], [-8.029, 9.911, 4.015], [0.0, 4.245, 4.015], [-8.029, 5.667, 6.022], [-6.022, 7.089, 6.022], [-4.015, 5.667, 6.022], [-2.007, 7.089, 6.022], [4.015, 5.667, 6.022], [-10.037, 7.089, 6.022], [0.0, 5.667, 6.022], [-2.007, 1.422, 6.022], [-8.021, 4.224, 7.992], [-4.009, 4.186, 7.991], [-8.028, 9.973, 8.053], [-0.027, 4.205, 8.063], [-6.039, 8.544, 8.015], [-10.022, 8.537, 8.021], [-2.005, 8.457, 8.056], [-2.02, 2.773, 8.05], [-4.039, 5.674, 9.9], [-8.015, 5.702, 9.92], [-7.956, 11.428, 10.058], [-5.997, 7.094, 9.986], [-0.061, 5.589, 10.095], [-9.978, 7.188, 10.076], [-2.018, 7.053, 10.099], [-2.066, 1.35, 10.095], [-7.59, 9.853, 11.908], [-7.929, 4.392, 11.961], [-4.289, 4.483, 12.042], [-2.393, 2.846, 11.991], [-9.784, 8.674, 12.028], [-2.016, 8.388, 12.198], [-0.171, 4.174, 12.303], [-6.234, 7.613, 12.366], [-5.748, 9.845, 13.336], [-7.303, 5.752, 13.695], [-4.77, 6.083, 13.81], [-3.798, 2.155, 13.9], [-1.251, 2.78, 14.025], [-8.348, 9.732, 14.066], [1.258, 3.482, 14.047], [-2.214, 6.978, 14.072], [-0.44, 5.295, 14.387], [2.074, 5.998, 14.506], [-9.148, 7.21, 14.564], [-4.014, 8.549, 14.661], [-2.96, 4.519, 14.71], [-6.54, 7.861, 14.719], [-8.539, 5.061, 16.064], [-6.04, 5.748, 16.142], [-6.993, 10.058, 16.169], [-0.968, 7.268, 16.232], [-2.472, 2.304, 16.228], [-9.512, 9.336, 16.236], [0.035, 2.97, 16.266], [-3.558, 6.505, 16.279], [0.786, 5.47, 16.779], [3.277, 6.155, 16.812], [-10.264, 6.825, 16.838], [-2.774, 8.997, 16.872], [-4.263, 4.033, 16.864], [-7.784, 7.552, 16.885], [-1.678, 4.8, 16.886], [-5.3, 8.258, 16.93], [-4.794, 6.152, 18.408], [-5.757, 10.406, 18.397], [1.302, 3.336, 18.426], [0.29, 7.598, 18.416], [-7.287, 5.434, 18.377], [-8.251, 9.694, 18.396], [-1.237, 2.622, 18.435], [-2.26, 6.875, 18.413], [-4.015, 8.637, 19.089], [-9.023, 7.21, 19.08], [2.035, 5.804, 19.025], [-2.995, 4.404, 19.05], [-5.519, 3.682, 19.052], [-6.533, 7.919, 19.086], [-11.519, 6.51, 19.021], [-0.462, 5.114, 19.036], [-8.53, 5.088, 20.665], [-9.5, 9.348, 20.678], [-2.482, 2.267, 20.656], [-3.516, 6.514, 20.651], [-6.029, 5.8, 20.663], [-7.011, 10.046, 20.683], [0.029, 2.971, 20.676], [-0.99, 7.228, 20.657], [-2.744, 9.004, 21.332], [-7.773, 7.578, 21.355], [3.304, 6.165, 21.287], [-1.741, 4.75, 21.295], [-4.254, 4.038, 21.309], [-5.268, 8.269, 21.352], [-10.269, 6.85, 21.335], [0.759, 5.44, 21.271]]}, "structure_relaxed_in_r2scan": {"lattice_angstrom": [[4.015, 5.667, 0.0], [-12.044, 5.667, 0.0], [3.85, 0.747, 41.849]], "species": ["Ni", "Ni", "Ni", "Ni", "Ni", "Ni", "Ni", "Ni", "Sb", "Ni", "Ni", "Ni", "Ni", "Sb", "Sb", "Sb", "Sb", "Sb", "Sb", "Sb", "Ni", "Ni", "Ni", "Ni", "Ni", "Ni", "Ni", "Ni", "Ni", "Ni", "Ni", "Ni", "As", "As", "As", "Ga", "Ga", "Ga", "Ga", "As", "As", "Al", "As", "Al", "Al", "Al", "As", "As", "As", "As", "As", "As", "As", "Ga", "Ga", "Ga", "Ga", "Al", "Al", "Al", "Al", "As", "As", "As", "As", "Ga", "As", "Ga", "As", "Ga", "As", "Ga", "As", "Al", "Al", "Al", "Al", "As", "As", "As", "As", "Ga", "As", "Ga", "As", "Ga", "As", "Ga", "As", "Al", "Al", "Al", "Al", "As", "As", "As", "As", "Ga", "As", "Ga", "As", "Ga", "As", "Ga", "As", "Al", "Al", "Al", "Al", "As", "As", "As", "As", "Ga", "As", "Ga", "As", "Ga", "As", "Ga", "As", "As", "As", "As", "As", "Al", "Al", "Al", "Al", "Ga", "Ga", "Ga", "As", "Ga", "As", "As", "As", "As", "As", "As", "Al", "Al", "Al", "As", "Al", "Ni", "Ni", "Ni", "Ni", "Ni", "Ni", "Ni", "Ni", "Ni", "Sb", "Sb", "Sb", "Sb", "Ni", "Ni", "Sb", "Sb", "Sb", "Ni", "Ni", "Sb", "Ni", "Ni", "Ni", "Ni", "Ni", "Ni", "Ni", "Ni", "Ni", "Ni", "Ni", "Ni", "Ni", "Ni", "Ni", "Ni", "Ni", "Sb", "Sb", "Sb", "Sb", "Ni", "Ni", "Ni", "Ni", "Ni", "Ni", "Ni", "Ni", "Sb", "Sb", "Sb", "Sb", "Ni", "Ni", "Ni", "Ni", "Ni", "Ni", "Ni", "Ni"], "cartesian_positions_angstrom": [[-6.135, 6.119, -19.035], [-3.549, 6.872, -19.031], [-7.132, 10.363, -19.015], [-8.609, 5.442, -19.016], [-2.538, 2.592, -19.002], [-1.11, 7.522, -18.994], [2.447, 3.983, -18.985], [-0.099, 3.277, -18.949], [-1.839, 5.052, -18.393], [-4.355, 4.355, -18.398], [-5.338, 8.663, -18.32], [0.731, 5.776, -18.342], [-10.397, 7.165, -18.272], [-7.843, 7.901, -18.291], [-6.859, 3.664, -18.318], [-0.828, 0.792, -18.26], [-4.846, 6.545, -16.888], [-3.81, 2.233, -16.821], [-9.895, 5.081, -16.78], [1.172, 3.629, -16.745], [-8.3, 9.999, -16.701], [-7.372, 5.818, -16.691], [-1.354, 2.842, -16.56], [-2.358, 7.288, -16.567], [-0.576, 5.417, -16.224], [-3.114, 4.789, -16.146], [-9.115, 7.633, -16.046], [-5.476, 4.032, -16.081], [-6.516, 8.2, -15.97], [-4.112, 9.216, -15.885], [1.914, 5.944, -15.745], [0.451, 1.167, -15.598], [-2.018, 5.963, -14.478], [-2.503, 8.458, -14.462], [-1.374, 1.991, -14.417], [-8.26, 10.492, -14.443], [-8.021, 5.441, -14.2], [-4.512, 5.143, -14.13], [0.468, 5.439, -14.049], [-6.117, 7.039, -13.983], [-9.989, 6.955, -13.974], [-1.923, 2.878, -12.135], [-8.054, 9.852, -12.08], [-10.002, 8.394, -11.999], [-6.032, 8.465, -12.003], [-2.121, 8.587, -11.971], [-8.116, 4.294, -11.941], [0.117, 4.238, -11.969], [-4.032, 4.124, -11.967], [-1.968, 1.459, -10.107], [-2.034, 7.031, -10.082], [-6.029, 7.055, -10.004], [-10.052, 7.065, -9.969], [-8.036, 11.326, -10.08], [0.04, 5.715, -10.021], [-4.035, 5.621, -10.013], [-8.057, 5.673, -9.96], [-2.017, 8.469, -8.057], [-1.992, 2.836, -8.049], [-6.025, 8.494, -8.025], [-10.048, 8.514, -8.011], [-8.035, 9.914, -8.054], [0.004, 4.274, -8.03], [-4.019, 4.216, -8.015], [-8.027, 4.226, -7.997], [-8.029, 5.667, -6.022], [-6.022, 7.089, -6.022], [-4.015, 5.667, -6.022], [-2.007, 7.089, -6.022], [4.015, 5.667, -6.022], [-10.037, 7.089, -6.022], [0.0, 5.667, -6.022], [-2.007, 1.422, -6.022], [-6.022, 8.5, -4.015], [-6.022, 2.833, -4.015], [2.007, 2.833, -4.015], [-2.007, 2.833, -4.015], [-8.029, 4.245, -4.015], [-4.015, 4.245, -4.015], [-8.029, 9.911, -4.015], [0.0, 4.245, -4.015], [-8.029, 5.667, -2.007], [-6.022, 7.089, -2.007], [-4.015, 5.667, -2.007], [-2.007, 7.089, -2.007], [4.015, 5.667, -2.007], [-10.037, 7.089, -2.007], [0.0, 5.667, -2.007], [-2.007, 1.422, -2.007], [-6.022, 8.5, 0.0], [-6.022, 2.833, 0.0], [-10.037, 8.5, 0.0], [-2.007, 2.833, 0.0], [-8.029, 4.245, 0.0], [-4.015, 4.245, 0.0], [-8.029, 9.911, 0.0], [0.0, 4.245, 0.0], [-8.029, 5.667, 2.007], [-6.022, 7.089, 2.007], [-4.015, 5.667, 2.007], [-2.007, 7.089, 2.007], [4.015, 5.667, 2.007], [-10.037, 7.089, 2.007], [0.0, 5.667, 2.007], [-2.007, 1.422, 2.007], [-6.022, 8.5, 4.015], [-6.022, 2.833, 4.015], [-10.037, 8.5, 4.015], [-2.007, 2.833, 4.015], [-8.029, 4.245, 4.015], [-4.015, 4.245, 4.015], [-8.029, 9.911, 4.015], [0.0, 4.245, 4.015], [-8.029, 5.667, 6.022], [-6.022, 7.089, 6.022], [-4.015, 5.667, 6.022], [-2.007, 7.089, 6.022], [4.015, 5.667, 6.022], [-10.037, 7.089, 6.022], [0.0, 5.667, 6.022], [-2.007, 1.422, 6.022], [-8.023, 4.225, 7.984], [-4.008, 4.191, 7.985], [-8.028, 9.985, 8.051], [-0.024, 4.212, 8.054], [-6.043, 8.547, 8.016], [-10.02, 8.537, 8.029], [-2.007, 8.459, 8.06], [-2.019, 2.773, 8.057], [-4.048, 5.675, 9.904], [-8.022, 5.687, 9.931], [-7.961, 11.427, 10.072], [-6.014, 7.092, 9.968], [-0.064, 5.582, 10.102], [-9.978, 7.186, 10.071], [-2.023, 7.052, 10.088], [-2.068, 1.352, 10.092], [-7.57, 9.86, 11.92], [-7.895, 4.39, 11.976], [-4.307, 4.456, 12.024], [-2.376, 2.868, 11.988], [-9.76, 8.661, 12.031], [-2.015, 8.365, 12.213], [-0.159, 4.153, 12.289], [-6.247, 7.61, 12.365], [-5.724, 9.838, 13.343], [-7.315, 5.785, 13.702], [-4.773, 6.053, 13.787], [-3.794, 2.188, 13.916], [-1.236, 2.764, 14.033], [-8.324, 9.791, 14.085], [1.262, 3.463, 14.046], [-2.23, 6.968, 14.086], [-0.433, 5.296, 14.339], [2.042, 5.996, 14.538], [-9.129, 7.252, 14.596], [-4.025, 8.528, 14.679], [-2.936, 4.521, 14.725], [-6.535, 7.879, 14.721], [-8.554, 5.057, 16.027], [-6.046, 5.749, 16.129], [-6.996, 10.062, 16.196], [-0.963, 7.262, 16.222], [-2.475, 2.322, 16.223], [-9.498, 9.36, 16.231], [0.043, 2.994, 16.26], [-3.57, 6.496, 16.274], [0.779, 5.482, 16.799], [3.288, 6.188, 16.812], [-10.275, 6.825, 16.837], [-2.76, 9.0, 16.863], [-4.27, 4.031, 16.86], [-7.785, 7.546, 16.889], [-1.679, 4.81, 16.909], [-5.302, 8.269, 16.936], [-4.79, 6.151, 18.399], [-5.744, 10.425, 18.399], [1.307, 3.342, 18.418], [0.29, 7.61, 18.405], [-7.282, 5.417, 18.356], [-8.26, 9.698, 18.398], [-1.233, 2.62, 18.419], [-2.272, 6.876, 18.398], [-4.013, 8.637, 19.097], [-9.014, 7.212, 19.089], [2.034, 5.81, 19.03], [-2.994, 4.407, 19.065], [-5.52, 3.686, 19.055], [-6.53, 7.92, 19.074], [-11.518, 6.52, 19.034], [-0.459, 5.115, 19.06], [-8.525, 5.088, 20.66], [-9.504, 9.345, 20.661], [-2.486, 2.278, 20.642], [-3.516, 6.521, 20.642], [-6.029, 5.808, 20.647], [-7.014, 10.042, 20.665], [0.023, 2.974, 20.674], [-0.99, 7.23, 20.641], [-2.738, 9.009, 21.335], [-7.766, 7.59, 21.358], [3.3, 6.165, 21.296], [-1.741, 4.762, 21.307], [-4.266, 4.035, 21.317], [-5.266, 8.271, 21.353], [-10.276, 6.839, 21.325], [0.762, 5.442, 21.286]]}}, {"contact_face": "(010)", "contact_strains_percent": [2.5, -2.7], "area_angstrom2": 113.8, "formula": "Al35As66Ga30Ni104Sb30", "electron_barrier_eV": 0.88, "hole_barrier_eV": 0.86, "interface_energy_J_per_m2": 0.99, "k_mesh": [4, 2, 1], "largest_force_eV_per_angstrom": 0.047, "relaxation_settled": true, "thickest_mixed_layer_angstrom": 1.1, "contact_atoms": 134, "contact_atoms_over_3.6_angstrom_from_the_semiconductors": 84, "structure_from_the_learned_potential": {"lattice_angstrom": [[-8.029, 5.667, 0.0], [-4.015, -11.333, 0.0], [-3.715, -2.533, 40.741]], "species": ["Ni", "Ni", "Ni", "Ni", "Ni", "Ni", "Ni", "Ni", "Ni", "Ni", "Ni", "Ni", "Sb", "Ni", "Sb", "Sb", "Ni", "Ni", "Ni", "Sb", "Ni", "Sb", "Ni", "Sb", "Ni", "Ni", "Ni", "Ni", "Ni", "Ni", "Ni", "Ni", "Ni", "Ni", "Ni", "Ni", "Al", "As", "Al", "Al", "Ni", "Al", "Al", "As", "As", "As", "As", "As", "As", "As", "As", "Ga", "As", "Ga", "Ga", "Ga", "Ga", "Al", "Al", "Al", "Al", "Al", "As", "As", "As", "As", "As", "Ga", "As", "Ga", "As", "Ga", "As", "Ga", "As", "Ga", "As", "Al", "Al", "Al", "Al", "Al", "As", "As", "As", "As", "As", "Ga", "As", "Ga", "As", "Ga", "As", "Ga", "As", "Ga", "As", "Al", "Al", "Al", "Al", "Al", "As", "As", "As", "As", "As", "Ga", "As", "Ga", "As", "Ga", "As", "Ga", "As", "Ga", "As", "Al", "Al", "Al", "Al", "Al", "As", "As", "As", "As", "As", "Ga", "As", "Ga", "As", "Ga", "As", "Ga", "As", "Ga", "As", "As", "As", "As", "As", "As", "Al", "Al", "Al", "Al", "Al", "Ga", "Ga", "Ga", "As", "Ga", "As", "Ga", "As", "As", "As", "As", "Ni", "As", "As", "As", "Al", "Al", "As", "Al", "Ni", "Al", "Al", "As", "Ni", "Ni", "Ni", "Ni", "Ni", "Ni", "Ni", "Ni", "Ni", "Ni", "Ni", "Sb", "Ni", "Ni", "Ni", "Ni", "Sb", "Sb", "Sb", "Ni", "Sb", "Sb", "Ni", "Ni", "Ni", "Ni", "Ni", "Ni", "Ni", "Ni", "Ni", "Ni", "Ni", "Ni", "Ni", "Sb", "Sb", "Sb", "Sb", "Sb", "Sb", "Ni", "Ni", "Ni", "Ni", "Ni", "Ni", "Ni", "Ni", "Ni", "Ni", "Ni", "Ni", "Ni", "Ni", "Ni", "Ni", "Ni", "Ni", "Sb", "Sb", "Sb", "Sb", "Sb", "Sb", "Ni", "Ni", "Ni", "Ni", "Ni", "Ni", "Ni", "Ni", "Ni", "Ni", "Ni", "Ni", "Ni", "Ni", "Ni", "Ni", "Ni", "Ni", "Sb", "Sb", "Sb", "Sb", "Sb", "Sb", "Ni", "Ni", "Ni", "Ni", "Ni", "Ni"], "cartesian_positions_angstrom": [[-6.16, 3.152, -16.604], [-6.583, 0.485, -16.571], [-2.104, -4.436, -16.365], [-8.536, -5.091, -16.396], [-8.124, -2.576, -16.391], [-4.537, -3.257, -16.333], [-8.578, 4.216, -16.358], [-4.122, -0.579, -16.361], [-4.184, -10.156, -16.309], [-2.569, -6.968, -16.28], [-6.575, -8.947, -16.273], [-6.04, -6.342, -16.24], [-8.142, -7.25, -15.161], [-10.587, -6.154, -15.149], [-6.086, -1.601, -15.138], [-10.145, -3.537, -15.087], [-2.631, -2.309, -15.019], [-8.452, -0.465, -15.018], [-5.137, 1.634, -14.969], [-2.077, 0.306, -14.917], [-6.542, -4.186, -14.885], [-7.722, 2.085, -14.962], [-4.565, -8.08, -14.802], [-4.094, -5.305, -14.796], [-1.808, -4.432, -13.875], [-8.645, 4.034, -13.825], [-4.232, -0.328, -13.818], [-8.518, -5.211, -13.655], [-8.297, -2.663, -13.625], [-10.484, -1.29, -13.638], [-3.853, -10.403, -13.606], [-4.509, -3.034, -13.61], [-6.132, -6.553, -13.482], [-3.433, 2.377, -13.414], [-5.901, 3.63, -13.287], [-6.377, -1.288, -12.724], [-5.477, 1.29, -12.584], [-8.564, -0.531, -12.583], [-6.628, -3.979, -12.514], [-5.342, -8.973, -12.371], [-2.052, -0.016, -12.396], [-2.173, -2.707, -12.339], [-10.257, -3.409, -12.271], [-7.507, 4.887, -12.124], [-8.002, -6.977, -12.114], [-4.123, -6.929, -12.034], [-4.226, -1.432, -11.816], [-2.025, -4.037, -10.146], [-6.012, 1.412, -10.137], [-1.963, 1.352, -10.097], [-6.095, -4.261, -10.093], [-8.116, 0.112, -10.115], [-9.963, -4.191, -9.954], [-3.996, -5.521, -10.02], [-8.03, -5.741, -9.913], [-7.929, 5.723, -9.816], [-4.032, 0.004, -9.797], [-5.974, -8.518, -8.063], [-6.009, 2.786, -8.067], [-6.093, -2.837, -8.069], [-2.009, -2.848, -8.027], [-10.024, -2.765, -7.988], [-8.047, -1.356, -8.101], [-4.005, -7.044, -8.066], [-8.019, -7.176, -7.976], [-8.009, 4.18, -7.975], [-4.033, -1.498, -7.93], [-8.029, -5.667, -6.022], [-6.022, 1.422, -6.022], [-8.029, 0.0, -6.022], [-10.037, -4.245, -6.022], [-4.015, -5.667, -6.022], [-6.022, -9.911, -6.022], [-4.015, 0.0, -6.022], [-6.022, -4.245, -6.022], [0.0, 0.0, -6.022], [-2.007, -4.245, -6.022], [-6.022, 2.833, -4.015], [-10.037, -2.833, -4.015], [-6.022, -8.5, -4.015], [-6.022, -2.833, -4.015], [-2.007, -2.833, -4.015], [-8.029, -7.089, -4.015], [-8.029, -1.422, -4.015], [-4.015, -7.089, -4.015], [-4.015, -1.422, -4.015], [-8.029, 4.245, -4.015], [-8.029, -5.667, -2.007], [-6.022, 1.422, -2.007], [-8.029, 0.0, -2.007], [-10.037, -4.245, -2.007], [-4.015, -5.667, -2.007], [-6.022, -9.911, -2.007], [-4.015, 0.0, -2.007], [-6.022, -4.245, -2.007], [0.0, 0.0, -2.007], [-2.007, -4.245, -2.007], [-6.022, 2.833, 0.0], [-10.037, -2.833, 0.0], [-6.022, -8.5, 0.0], [-6.022, -2.833, 0.0], [-2.007, -2.833, 0.0], [-8.029, -7.089, 0.0], [-8.029, -1.422, 0.0], [-4.015, -7.089, 0.0], [-4.015, -1.422, 0.0], [-8.029, 4.245, 0.0], [-8.029, -5.667, 2.007], [-6.022, 1.422, 2.007], [-8.029, 0.0, 2.007], [-10.037, -4.245, 2.007], [-4.015, -5.667, 2.007], [-6.022, -9.911, 2.007], [-4.015, 0.0, 2.007], [-6.022, -4.245, 2.007], [0.0, 0.0, 2.007], [-2.007, -4.245, 2.007], [-6.022, 2.833, 4.015], [-10.037, -2.833, 4.015], [-6.022, -8.5, 4.015], [-6.022, -2.833, 4.015], [-2.007, -2.833, 4.015], [-8.029, -7.089, 4.015], [-8.029, -1.422, 4.015], [-4.015, -7.089, 4.015], [-4.015, -1.422, 4.015], [-8.029, 4.245, 4.015], [-8.029, -5.667, 6.022], [-6.022, 1.422, 6.022], [-8.029, 0.0, 6.022], [-10.037, -4.245, 6.022], [-4.015, -5.667, 6.022], [-6.022, -9.911, 6.022], [-4.015, 0.0, 6.022], [-6.022, -4.245, 6.022], [0.0, 0.0, 6.022], [-2.007, -4.245, 6.022], [-8.036, -7.249, 7.898], [-8.034, 4.194, 7.936], [-4.026, -1.398, 8.018], [-4.0, -7.096, 8.057], [-8.047, -1.356, 8.098], [-9.997, -2.791, 8.0], [-2.029, -2.816, 8.033], [-6.057, -2.785, 8.042], [-6.071, 2.752, 8.083], [-5.998, -8.56, 8.093], [-7.908, 5.752, 9.742], [-7.878, -5.777, 9.759], [-3.959, -5.464, 9.88], [-9.848, -4.352, 9.876], [-4.228, -0.053, 10.043], [-6.051, -4.233, 10.027], [-8.165, 0.073, 10.133], [-2.016, -4.013, 10.156], [-6.152, 1.475, 10.21], [-5.77, -9.745, 10.285], [-7.705, -7.046, 11.857], [-2.752, 0.017, 11.854], [-0.498, -0.83, 11.924], [-4.704, -1.907, 11.92], [-3.918, -6.159, 12.257], [-9.705, -4.036, 12.261], [-4.659, -8.819, 12.451], [-8.494, -1.058, 12.493], [-2.202, -2.89, 12.496], [-6.624, 1.809, 12.499], [-6.452, -4.554, 12.523], [-6.023, 4.111, 12.82], [-4.551, 0.933, 12.977], [-6.289, -0.686, 13.353], [-10.507, -2.093, 13.418], [-5.948, -6.949, 13.444], [-4.223, -3.97, 13.564], [-2.047, -5.25, 13.63], [-11.753, -5.073, 13.633], [-8.388, -5.591, 13.649], [-7.98, -3.04, 13.678], [-8.125, 3.571, 13.773], [-3.767, -1.242, 13.887], [-2.387, 1.692, 13.903], [-7.658, 1.439, 14.887], [-2.226, -3.032, 14.923], [-4.386, -8.592, 14.957], [-8.371, -0.966, 14.958], [-6.323, -4.793, 14.965], [-7.845, -7.856, 15.098], [-1.694, -0.433, 15.101], [-5.77, -2.341, 15.106], [-6.225, 4.626, 15.138], [-9.864, -4.082, 15.137], [-3.896, -6.043, 15.178], [-4.328, 0.86, 15.234], [-9.815, 0.604, 16.342], [-8.201, 3.581, 16.374], [-5.899, -6.979, 16.418], [-7.859, -3.148, 16.403], [-10.305, -1.958, 16.393], [-11.861, -5.086, 16.422], [-6.278, -0.14, 16.416], [-4.208, -3.874, 16.412], [-8.244, -5.71, 16.433], [-3.809, -1.324, 16.447], [-5.869, 2.437, 16.478], [-2.234, 1.772, 16.474], [-6.282, -4.813, 17.727], [-4.295, 0.821, 17.796], [-4.292, -8.6, 17.729], [-8.324, -1.042, 17.708], [-2.239, -2.955, 17.702], [-6.284, 4.615, 17.76], [-7.823, -7.926, 17.755], [-5.79, -2.257, 17.742], [-1.761, -0.394, 17.737], [-9.823, -4.136, 17.748], [-3.794, -6.029, 17.758], [-7.787, 1.496, 17.739], [-5.858, -6.976, 19.071], [-3.819, -1.321, 19.073], [-11.862, -5.088, 19.071], [-7.844, -3.183, 19.058], [-9.853, 0.586, 19.054], [-5.832, 2.467, 19.105], [-8.256, -5.766, 19.076], [-6.264, -0.12, 19.085], [-2.244, 1.777, 19.082], [-10.276, -1.986, 19.063], [-4.237, -3.869, 19.06], [-8.249, 3.663, 19.064], [-7.808, -7.922, 20.413], [-5.796, -2.255, 20.402], [-1.783, -0.363, 20.399], [-9.809, -4.148, 20.377], [-3.819, -6.028, 20.381], [-7.791, 1.529, 20.394], [-6.3, -4.824, 20.389], [-4.293, 0.837, 20.425], [-4.309, -8.605, 20.389], [-8.302, -1.041, 20.379], [-2.285, -2.92, 20.371], [-6.293, 4.616, 20.418], [-8.251, -5.787, 21.728], [-6.229, -0.11, 21.738], [-2.279, 1.775, 21.738], [-10.274, -1.996, 21.653], [-4.262, -3.887, 21.72], [-8.254, 3.675, 21.722], [-5.858, -6.977, 21.733], [-3.853, -1.289, 21.736], [-11.856, -5.097, 21.716], [-7.834, -3.201, 21.712], [-9.863, 0.595, 21.639], [-5.801, 2.455, 21.757], [-6.31, -4.828, 23.07], [-4.29, 0.823, 23.148], [-4.335, -8.637, 23.04], [-8.283, -1.039, 23.009], [-2.307, -2.892, 23.006], [-6.255, 4.579, 23.084], [-7.781, -7.926, 23.129], [-5.788, -2.269, 23.08], [-1.806, -0.344, 23.06], [-9.787, -4.186, 22.988], [-3.811, -6.056, 23.013], [-7.751, 1.521, 23.021]]}, "structure_relaxed_in_r2scan": {"lattice_angstrom": [[-8.029, 5.667, 0.0], [-4.015, -11.333, 0.0], [-3.723, -2.533, 40.716]], "species": ["Ni", "Ni", "Ni", "Ni", "Ni", "Ni", "Ni", "Ni", "Ni", "Ni", "Ni", "Ni", "Sb", "Ni", "Sb", "Sb", "Ni", "Ni", "Ni", "Sb", "Ni", "Sb", "Ni", "Sb", "Ni", "Ni", "Ni", "Ni", "Ni", "Ni", "Ni", "Ni", "Ni", "Ni", "Ni", "Ni", "Al", "As", "Al", "Al", "Ni", "Al", "Al", "As", "As", "As", "As", "As", "As", "As", "As", "Ga", "As", "Ga", "Ga", "Ga", "Ga", "Al", "Al", "Al", "Al", "Al", "As", "As", "As", "As", "As", "Ga", "As", "Ga", "As", "Ga", "As", "Ga", "As", "Ga", "As", "Al", "Al", "Al", "Al", "Al", "As", "As", "As", "As", "As", "Ga", "As", "Ga", "As", "Ga", "As", "Ga", "As", "Ga", "As", "Al", "Al", "Al", "Al", "Al", "As", "As", "As", "As", "As", "Ga", "As", "Ga", "As", "Ga", "As", "Ga", "As", "Ga", "As", "Al", "Al", "Al", "Al", "Al", "As", "As", "As", "As", "As", "Ga", "As", "Ga", "As", "Ga", "As", "Ga", "As", "Ga", "As", "As", "As", "As", "As", "As", "Al", "Al", "Al", "Al", "Al", "Ga", "Ga", "Ga", "As", "Ga", "As", "Ga", "As", "As", "As", "As", "Ni", "As", "As", "As", "Al", "Al", "As", "Al", "Ni", "Al", "Al", "As", "Ni", "Ni", "Ni", "Ni", "Ni", "Ni", "Ni", "Ni", "Ni", "Ni", "Ni", "Sb", "Ni", "Ni", "Ni", "Ni", "Sb", "Sb", "Sb", "Ni", "Sb", "Sb", "Ni", "Ni", "Ni", "Ni", "Ni", "Ni", "Ni", "Ni", "Ni", "Ni", "Ni", "Ni", "Ni", "Sb", "Sb", "Sb", "Sb", "Sb", "Sb", "Ni", "Ni", "Ni", "Ni", "Ni", "Ni", "Ni", "Ni", "Ni", "Ni", "Ni", "Ni", "Ni", "Ni", "Ni", "Ni", "Ni", "Ni", "Sb", "Sb", "Sb", "Sb", "Sb", "Sb", "Ni", "Ni", "Ni", "Ni", "Ni", "Ni", "Ni", "Ni", "Ni", "Ni", "Ni", "Ni", "Ni", "Ni", "Ni", "Ni", "Ni", "Ni", "Sb", "Sb", "Sb", "Sb", "Sb", "Sb", "Ni", "Ni", "Ni", "Ni", "Ni", "Ni"], "cartesian_positions_angstrom": [[-6.172, 3.166, -16.625], [-6.584, 0.452, -16.574], [-2.09, -4.431, -16.354], [-8.51, -5.085, -16.363], [-8.129, -2.579, -16.366], [-4.525, -3.266, -16.323], [-8.566, 4.219, -16.362], [-4.132, -0.587, -16.369], [-4.179, -10.15, -16.295], [-2.552, -6.984, -16.257], [-6.546, -8.958, -16.263], [-6.031, -6.34, -16.23], [-8.136, -7.264, -15.163], [-10.569, -6.152, -15.151], [-6.078, -1.606, -15.128], [-10.14, -3.555, -15.049], [-2.633, -2.296, -15.028], [-8.45, -0.474, -15.016], [-5.178, 1.67, -14.984], [-2.082, 0.271, -14.931], [-6.518, -4.18, -14.889], [-7.749, 2.057, -15.013], [-4.559, -8.097, -14.768], [-4.092, -5.303, -14.791], [-1.817, -4.418, -13.875], [-8.623, 3.978, -13.835], [-4.258, -0.271, -13.832], [-8.449, -5.221, -13.68], [-8.293, -2.65, -13.617], [-10.468, -1.252, -13.637], [-3.895, -10.403, -13.624], [-4.478, -3.021, -13.614], [-6.101, -6.562, -13.477], [-3.431, 2.353, -13.447], [-5.933, 3.64, -13.293], [-6.338, -1.279, -12.732], [-5.504, 1.322, -12.582], [-8.526, -0.524, -12.575], [-6.596, -3.925, -12.518], [-5.38, -8.985, -12.351], [-2.034, -0.058, -12.434], [-2.145, -2.726, -12.309], [-10.319, -3.36, -12.274], [-7.542, 4.894, -12.129], [-8.018, -6.985, -12.139], [-4.116, -6.952, -12.029], [-4.154, -1.394, -11.845], [-2.034, -4.041, -10.122], [-6.035, 1.412, -10.124], [-1.973, 1.357, -10.067], [-6.102, -4.275, -10.092], [-8.129, 0.101, -10.105], [-9.969, -4.196, -9.967], [-4.001, -5.53, -10.022], [-8.039, -5.756, -9.937], [-7.944, 5.722, -9.825], [-4.051, 0.01, -9.808], [-5.976, -8.513, -8.058], [-6.009, 2.787, -8.066], [-6.095, -2.843, -8.075], [-2.013, -2.832, -8.019], [-10.023, -2.771, -7.998], [-8.047, -1.359, -8.087], [-4.006, -7.043, -8.057], [-8.023, -7.166, -7.974], [-8.007, 4.187, -7.97], [-4.043, -1.492, -7.931], [-8.029, -5.667, -6.022], [-6.022, 1.422, -6.022], [-8.029, 0.0, -6.022], [-10.037, -4.245, -6.022], [-4.015, -5.667, -6.022], [-6.022, -9.911, -6.022], [-4.015, 0.0, -6.022], [-6.022, -4.245, -6.022], [0.0, 0.0, -6.022], [-2.007, -4.245, -6.022], [-6.022, 2.833, -4.015], [-10.037, -2.833, -4.015], [-6.022, -8.5, -4.015], [-6.022, -2.833, -4.015], [-2.007, -2.833, -4.015], [-8.029, -7.089, -4.015], [-8.029, -1.422, -4.015], [-4.015, -7.089, -4.015], [-4.015, -1.422, -4.015], [-8.029, 4.245, -4.015], [-8.029, -5.667, -2.007], [-6.022, 1.422, -2.007], [-8.029, 0.0, -2.007], [-10.037, -4.245, -2.007], [-4.015, -5.667, -2.007], [-6.022, -9.911, -2.007], [-4.015, 0.0, -2.007], [-6.022, -4.245, -2.007], [0.0, 0.0, -2.007], [-2.007, -4.245, -2.007], [-6.022, 2.833, 0.0], [-10.037, -2.833, 0.0], [-6.022, -8.5, 0.0], [-6.022, -2.833, 0.0], [-2.007, -2.833, 0.0], [-8.029, -7.089, 0.0], [-8.029, -1.422, 0.0], [-4.015, -7.089, 0.0], [-4.015, -1.422, 0.0], [-8.029, 4.245, 0.0], [-8.029, -5.667, 2.007], [-6.022, 1.422, 2.007], [-8.029, 0.0, 2.007], [-10.037, -4.245, 2.007], [-4.015, -5.667, 2.007], [-6.022, -9.911, 2.007], [-4.015, 0.0, 2.007], [-6.022, -4.245, 2.007], [0.0, 0.0, 2.007], [-2.007, -4.245, 2.007], [-6.022, 2.833, 4.015], [-10.037, -2.833, 4.015], [-6.022, -8.5, 4.015], [-6.022, -2.833, 4.015], [-2.007, -2.833, 4.015], [-8.029, -7.089, 4.015], [-8.029, -1.422, 4.015], [-4.015, -7.089, 4.015], [-4.015, -1.422, 4.015], [-8.029, 4.245, 4.015], [-8.029, -5.667, 6.022], [-6.022, 1.422, 6.022], [-8.029, 0.0, 6.022], [-10.037, -4.245, 6.022], [-4.015, -5.667, 6.022], [-6.022, -9.911, 6.022], [-4.015, 0.0, 6.022], [-6.022, -4.245, 6.022], [0.0, 0.0, 6.022], [-2.007, -4.245, 6.022], [-8.032, -7.253, 7.896], [-8.035, 4.201, 7.94], [-4.028, -1.395, 8.017], [-3.999, -7.09, 8.057], [-8.048, -1.357, 8.083], [-9.998, -2.796, 8.011], [-2.028, -2.814, 8.043], [-6.058, -2.786, 8.049], [-6.072, 2.757, 8.081], [-5.99, -8.561, 8.098], [-7.913, 5.754, 9.762], [-7.879, -5.787, 9.766], [-3.961, -5.476, 9.905], [-9.845, -4.359, 9.876], [-4.256, -0.045, 10.047], [-6.054, -4.244, 10.024], [-8.17, 0.048, 10.148], [-2.019, -4.02, 10.164], [-6.174, 1.485, 10.197], [-5.757, -9.72, 10.304], [-7.736, -7.061, 11.878], [-2.754, -0.028, 11.831], [-0.512, -0.845, 11.943], [-4.697, -1.915, 11.895], [-3.93, -6.184, 12.287], [-9.721, -4.031, 12.278], [-4.653, -8.799, 12.459], [-8.473, -1.05, 12.506], [-2.245, -2.872, 12.479], [-6.585, 1.818, 12.504], [-6.479, -4.571, 12.527], [-6.054, 4.146, 12.804], [-4.521, 0.909, 12.97], [-6.273, -0.707, 13.331], [-10.48, -2.072, 13.446], [-5.974, -6.968, 13.476], [-4.234, -4.01, 13.57], [-1.996, -5.212, 13.656], [-11.744, -5.077, 13.645], [-8.396, -5.597, 13.677], [-7.977, -3.038, 13.692], [-8.133, 3.533, 13.784], [-3.773, -1.22, 13.896], [-2.391, 1.676, 13.91], [-7.609, 1.416, 14.875], [-2.247, -3.009, 14.915], [-4.386, -8.57, 14.944], [-8.346, -0.967, 14.976], [-6.321, -4.79, 14.963], [-7.856, -7.865, 15.105], [-1.687, -0.45, 15.098], [-5.778, -2.338, 15.095], [-6.242, 4.61, 15.144], [-9.872, -4.091, 15.134], [-3.887, -6.031, 15.172], [-4.326, 0.884, 15.247], [-9.809, 0.629, 16.328], [-8.203, 3.555, 16.378], [-5.89, -6.966, 16.376], [-7.868, -3.143, 16.386], [-10.294, -1.956, 16.36], [-11.866, -5.091, 16.406], [-6.27, -0.158, 16.433], [-4.205, -3.867, 16.392], [-8.236, -5.704, 16.4], [-3.812, -1.314, 16.435], [-5.872, 2.44, 16.484], [-2.207, 1.76, 16.45], [-6.285, -4.81, 17.716], [-4.286, 0.836, 17.789], [-4.287, -8.592, 17.719], [-8.322, -1.032, 17.697], [-2.241, -2.941, 17.696], [-6.276, 4.62, 17.753], [-7.81, -7.923, 17.741], [-5.779, -2.263, 17.73], [-1.748, -0.393, 17.739], [-9.822, -4.132, 17.732], [-3.774, -6.028, 17.731], [-7.756, 1.49, 17.743], [-5.855, -6.966, 19.053], [-3.83, -1.312, 19.062], [-11.868, -5.084, 19.055], [-7.853, -3.176, 19.044], [-9.855, 0.593, 19.028], [-5.832, 2.474, 19.107], [-8.259, -5.772, 19.063], [-6.252, -0.128, 19.092], [-2.239, 1.773, 19.07], [-10.272, -1.995, 19.039], [-4.237, -3.882, 19.044], [-8.247, 3.653, 19.056], [-7.81, -7.926, 20.4], [-5.8, -2.263, 20.394], [-1.785, -0.371, 20.391], [-9.816, -4.157, 20.366], [-3.82, -6.038, 20.364], [-7.796, 1.522, 20.387], [-6.319, -4.82, 20.38], [-4.312, 0.837, 20.42], [-4.322, -8.609, 20.379], [-8.308, -1.042, 20.363], [-2.301, -2.915, 20.359], [-6.309, 4.618, 20.407], [-8.247, -5.798, 21.719], [-6.223, -0.112, 21.746], [-2.277, 1.766, 21.719], [-10.262, -2.001, 21.625], [-4.247, -3.888, 21.703], [-8.244, 3.669, 21.72], [-5.862, -6.967, 21.716], [-3.855, -1.268, 21.728], [-11.863, -5.09, 21.71], [-7.838, -3.196, 21.702], [-9.865, 0.601, 21.608], [-5.803, 2.464, 21.752], [-6.302, -4.824, 23.06], [-4.277, 0.838, 23.148], [-4.346, -8.632, 23.026], [-8.285, -1.033, 23.004], [-2.297, -2.868, 22.991], [-6.247, 4.587, 23.074], [-7.754, -7.931, 23.118], [-5.777, -2.274, 23.061], [-1.795, -0.334, 23.057], [-9.777, -4.188, 22.969], [-3.807, -6.064, 22.979], [-7.74, 1.523, 23.013]]}}], "notes_on_the_results": {"notes": ["the search could add or remove atoms at the chemical potentials given, as if from a reservoir, and the interface energy includes what that gained; had the two crystals been their only source, with pure elements left over or the alloy's proportions shifted, the same cells would give 0.98 J/m², or less if those elements reacted in turn"]}, "run_times": ["structure search with the learned potential PET-MAD, 6 runs (193 to 265 atoms): 973 to 1,469 s each on 16 vCPUs (AMD EPYC, Intel Xeon).", "r²SCAN relaxation in our DFT code, 3 runs (207 to 265 atoms): 177 to 439 s each on 60 vCPUs (AMD EPYC, Intel Xeon).", "r²SCAN single point in our DFT code (265 atoms): 1,435 s on 60 vCPUs (AMD EPYC).", "r²SCAN relaxation in our DFT code (193 atoms): 335 s on 16 vCPUs (AMD EPYC).", "r²SCAN single point in our DFT code, 3 runs (193 to 265 atoms): 119 to 434 s each on 60 vCPUs (AMD EPYC, Intel Xeon)."]}